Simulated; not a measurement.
{"formula": "Cr2MnGeN", "space_group": "Pmm2", "property": "plasma frequency and Fermi velocity", "method": {"name": "r²SCAN", "program": "The DFT code and BoltzTraP2 26.3.1", "known_error": "In our tests on 28 metals, its plasma frequencies missed the measured ones by 13% in the median and were mostly too high, most of all in the magnets Fe and FeSn, at 1.7 and 2.6 times the measured."}, "notes": ["BoltzTraP2 interpolated the bands from 661 irreducible k-points. The sums over the Fermi surface are at 300 K, without spin–orbit coupling. The plasma frequency is Drude's, unscreened. All electrons are taken to have one mean free path λ, which isn't calculated. Correlations that make electrons heavier are left out.", "These are the figures of the magnetic order that is given, and can change much with that order.", "The remaining notes are on the crystal's structure and ground state.", "r²SCAN can give a metal moments that are too large, or that the real one lacks, and can choose the wrong order.", "r²SCAN's large moments on Cr made several metals' volumes over 5% too large in our tests.", "r²SCAN puts the magnetic metals Cr, Fe and Co too low in energy beside many of their compounds, so this crystal's energy above the hull may be too high."], "structure": {"cell": {"a": 3.95, "b": 4.034, "c": 4.008}, "sites": [["Cr", "1a", 0, 0, 0], ["Cr", "1b", 0, 0.5, 0.4523], ["Mn", "1c", 0.5, 0, 0.5453], ["Ge", "1d", 0.5, 0.5, 0.0036], ["N", "1a", 0, 0, 0.5016]], "relaxed_in": "r²SCAN", "starting_structure": "a calculated one from the Alexandria database"}, "values": {"plasma_frequency_eV": 2.26, "rms_fermi_velocity_1e5_m_per_s": 2.42, "resistivity_times_mean_free_path_1e-16_ohm_m2": 26.5, "lowest_plasma_frequency_eV": 1.95, "highest_plasma_frequency_eV": 2.42, "resistivity_times_mean_free_path_along_best_axis_1e-16_ohm_m2": 24.8, "resistivity_times_mean_free_path_along_worst_axis_1e-16_ohm_m2": 27.9}, "ground_state": {"method": "r²SCAN", "program": "dft", "energy_above_hull_meV_per_atom": 79, "magnetic_order": "antiferromagnetic"}, "notes_on_the_results": {"notes": ["The plasma frequency is 2.42 eV along b, 2.38 along a and 1.95 along c, with a root mean square of 2.26. On their own k-mesh, these sums have 0.43 states per eV and atom at the Fermi level.", "The resistivity times λ is 24.8 × 10⁻¹⁶ Ω m² along a, 27.0 along b and 27.9 along c, with a harmonic mean of 26.5.", "The remaining notes are on the crystal's structure and ground state.", "The crystal's relaxation began in space group P4/mmm with 5 atoms in the primitive cell, and didn't keep that symmetry."]}, "run_times": {"this_property": ["r²SCAN single point with band energies, 5 runs (10 atoms, 700 k-points, spin-polarised): from 17 s (bands at 107 k-points) to 65 s (bands at 320 k-points) on 16 vCPUs, summing to 2.8 min.", "BoltzTraP2, band interpolation and Boltzmann transport, 3 runs (10 atoms, 12 bands): from 4 s (107 irreducible k-points) to 5 s (661 irreducible k-points) on 4 vCPUs (Intel Xeon), summing to 13 s.", "Together these used 45 vCPU-minutes."]}}